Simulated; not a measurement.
{"step": "Rh(acac)(CO)2* → Rh(acac)(CO)* + CO*", "covered_by": "acac*, 2 in the cell, or 1.3 a nm²", "abbreviations": {"acac": "acetylacetonate, C5H7O2"}, "face": "Rh(111)", "about": "Part of a network of reactions for the thermal atomic layer deposition of Rh on itself. The slab was cut from the crystal at rev-vdW-DF2's lattice (a = 3.811 Å), and is 6.6 Å thick, with its lowest 50% of atoms held. In rev-vdW-DF2's tests of this slab with Cl, CO and an adatom, a finer k-mesh than the energies' moved an energy of adsorption by up to 0.01 eV (0.6%), a wider cell (where the site was the same) by 0.04 eV (2.1%), and more held layers by 0.06 eV (3.0%), where the percentages are of those energies' mean size. The clean slab has no moment in rev-vdW-DF2, but r²SCAN+rVV10 has a magnetic state that is 3 meV an atom lower, which isn't used.", "method": "Plane-wave PAW DFT in our DFT code. rev-vdW-DF2 made the structures and vibrations, from starts that learned potentials proposed, and r²SCAN+rVV10, optB88-vdW and RPBE are single points on those structures. optB88-vdW is close kin to rev-vdW-DF2, so their agreement shows little. RPBE has no dispersion, so it binds large fragments too weakly, to the slab and to each other. A star marks what is adsorbed. Energies are electronic, with no zero-point energy unless they say so. PET-MAD ran with D3 dispersion. The slab is Rh100, with its lowest 50 atoms held, in a cell of 1.57 nm² by 25 Å, with a dipole correction. Its k-mesh is 2×2 shifted for structures and 3×3 for energies, which are extrapolated from a Gaussian smearing of 0.2 eV. Each energy had a search for lower electronic states. rev-vdW-DF2's also tested for a magnet, and the other methods have spin only where it found one. In a bond or a structure the slab's atoms are marked (s) and the layer's (l), and z is from the slab's highest atom under the layer alone. Atoms count as bonded within 1.22 times the sum of their covalent radii plus 0.1 Å, and hollows of different stacking aren't told apart. Wavenumbers are with the slab held still, so by the reduced mass the stretch of a bond to one of its atoms is too low, by up to about half where that atom is much the lighter. The layer is held still too, so the stretch of a heavy atom's bond to one of its light atoms can be several times too low. The layer's copies are spectators, and whatever the equation names is added to them. Every structure has that same count, which stay whole on the slab but are arranged anew, and its energy is taken against the layer alone, as its own search arranged it, which needn't be the lowest way. What is added can squeeze the spectators into the rest of a small cell, which can cost more than on a wide face at this coverage. Only a metal atom that is added, bare or in a complex, may bond to spectators, and not if one of its ligands is their like. Any other bond to one counts as another species, and so as another step. Whether such a layer would form, or last at a process's temperature, isn't tested here. Each reactant and product is at its lowest found, in a cell of its own with the whole layer. But Rh(acac)(CO)2* was sought by landing the free molecule, so a lower form may lie behind a barrier. A path may pass through such a form, and the values still count from the given one.", "the_layer_alone_in_rev-vdW-DF2": {"copies_by_their_bonds": {"C to 1 Rh (×3); O to 1 Rh; O to 2 Rh": 2}}, "search": "The learned potential PET-MAD began 18 scans and 40 guesses with the bonds half made, tried tops in 64 further arrangements of the spectators, and refined the lowest. DFT tried 3 of its lowest paths, and a lower one may exist. Moves between sites, of the spectators too, are taken to be faster than the step.", "known_errors": ["Against 15 barriers of small molecules on Ru, Rh, Ir and NiAl, derived from measurements (three are those of functionals that match molecular beams, one of them RPBE), the mean absolute error was 0.41 eV (46% of the mean size) in rev-vdW-DF2, 0.50 (55%) in r²SCAN+rVV10, 0.35 (39%) in optB88-vdW and 0.16 (18%) in RPBE. On average rev-vdW-DF2 put the 7 from the gas 0.56 eV (77%) too low, the 5 splittings on the surface 0.29 eV (31%) too low and the 3 recombinations 0.28 eV (22%) too high. In rev-vdW-DF2, 29 differences between them of over 0.2 eV (0.87 on average) were 58% off, and 86% had the right sign. So rev-vdW-DF2 missed our pass mark (0.2 eV and 25%, with differences under 50% off and 85% right in sign). RPBE met it. Trends between faces are barely tested. No measured case had a halogen, a precursor or a large ligand, or was on Mo or a silicide.", "In all 26 whole reactions that were checked against tabulated enthalpies (of metal halides, carbonyls and RuO₄), all four methods put the way from the gaseous precursor to the film too far uphill, by a mean 1.6 to 1.9 eV a molecule (47% to 57% of the mean size). Their spread doesn't show this error, and how it's shared among the steps is unknown.", "That check is of clean faces. Among spectators only two values were checked, water's binding among O on Ru and CO's barrier to burning among O on Rh (with 0.44 of a layer, against the measured 0.5), and the mean absolute error was 0.18 eV (20% of the mean size) in rev-vdW-DF2, 0.33 (37%) in r²SCAN+rVV10, 0.18 (21%) in optB88-vdW and 0.27 (30%) in RPBE. These are too few for a pass.", "A lower arrangement may exist. A fragment that is no step's reactant has seldom had such a start.", "Of 161 random states and tops on covered faces, a search twice as long from another seed found one lower by over 0.1 eV for 29 (18%), by 1.12 eV at most, and only a higher one for 25. It found one for 1 of the 2 that had none.", "In 14 random cases with no spin in the narrower cells, VASP's r²SCAN+rVV10 gave the saddles' heights over their two ends within 0.008 eV of this program's on average (1.0% of their mean size), and 0.04 eV at worst."], "outcome": "The top is a saddle that was converged on DFT's forces, with a negative curvature along its mode. DFT relaxations from its two sides gave the structures before and after it. Those could stop at 0.05 eV/Å, so either may be a shelf and no true minimum.", "top_above_the_reactants_eV": {"covered": {"rev-vdW-DF2": 0.49, "r²SCAN+rVV10": 0.54, "optB88-vdW": 0.4, "RPBE": 0.15, "range": "0.39 eV, 99% of their mean size (0.14 eV without RPBE)"}, "clean": {"rev-vdW-DF2": 0.24, "r²SCAN+rVV10": 0.23, "optB88-vdW": 0.25, "RPBE": 0.24}}, "top_above_the_free_molecule_eV": {"covered": {"rev-vdW-DF2": -2.72, "r²SCAN+rVV10": -3.34, "optB88-vdW": -2.9, "RPBE": -0.07, "range": "3.27 eV, 145% of their mean size (0.62 eV without RPBE)", "signs": "agree"}, "clean": {"rev-vdW-DF2": -3.03, "r²SCAN+rVV10": -3.71, "optB88-vdW": -3.02, "RPBE": -0.44}}, "rise_of_the_top_from_the_clean_face_eV": {"rev-vdW-DF2": 0.31, "r²SCAN+rVV10": 0.37, "optB88-vdW": 0.13, "RPBE": 0.36, "range": "0.24 eV, 82% of their mean size (0.24 eV without RPBE)", "signs": "agree"}, "entrance": "PET-MAD pressed the molecule through the layer onto the slab and lifted it off in several ways, and DFT relaxed only the highest point of the lowest one or two, with the height of its centre held and springs that keep its bonds from stretching far, which can raise it. A point whose layer then moved by over 0.8 Å is passed over, so the easiest way in may be lower. It lay 2.8 Å from the slab, and at -0.62 eV against the free molecule in rev-vdW-DF2. So no clear barrier over the gas was seen, but the potential may hide one further in. The layer moved by up to 0.3 Å in that relaxation, so a point further in may lie higher.", "rates": {"about": "By transition-state theory, at kT/h over the highest in free energy of the top and the two sides, with no tunnelling, diffusion or count of equivalent paths. Where two fragments meet, a constant is per site, and is to be multiplied by both coverages. The adsorbate's atoms vibrate harmonically on a rigid slab, with imaginary modes and those under 50 cm⁻¹ raised to that, which understates the entropy of what is loosely bound. They leave out the layer's own vibrations and the entropy of its arrangements. The products apart have no energy here, so no rise to them is counted.", "°C": [200, 300, 400], "forward": {"rev-vdW-DF2_zero_point_change_to_the_top_eV": -0.04, "rev-vdW-DF2_prefactor_over_the_top_at_300_°C_per_s": "2.8e+13", "log10_rate_constant_per_s": {"rev-vdW-DF2": [8.6, 9.5, 10.1], "r²SCAN+rVV10": [8.0, 9.0, 9.7], "optB88-vdW": [9.5, 10.2, 10.8], "RPBE": [12.2, 12.5, 12.7], "range": [4.2, 3.5, 3.0], "range_without_RPBE": [1.5, 1.2, 1.1]}}, "from_the_gas": {"about": "Of an ideal gas that is trapped at every collision, and then either leaves or takes this step, on 15 sites a nm². It assumes a free way to where the path begins, which may be a ready hole in the layer, so the real chance may be orders of magnitude lower.", "collisions_per_site_and_s_at_10_Pa": [5000.0, 4600.0, 4200.0], "log10_chance_per_collision_if_the_way_in_is_free": {"rev-vdW-DF2": [0.0, 0.0, 0.0], "r²SCAN+rVV10": [0.0, 0.0, 0.0], "optB88-vdW": [0.0, 0.0, 0.0], "RPBE": [-5.7, -5.8, -5.9], "range": [5.7, 5.8, 5.9], "range_without_RPBE": [0.0, 0.0, 0.0]}}}, "in_rev-vdW-DF2": {"apart": {"Rh(acac)(CO)2*": "Rh to 3 Rh; C to 1 Rh (×4); O to 1 Rh"}, "along_the_path": {"before": {"eV_against_the_top_on_the_structures_mesh": -0.31, "parting_Rh1–C16_Å": 2.02, "bonded": "Rh to 3 Rh; C to 1 Rh (×3)"}, "top": {"eV_against_the_top_on_the_structures_mesh": 0.0, "parting_Rh1–C16_Å": 2.24, "bonded": "Rh to 3 Rh; C to 1 Rh (×2); C to 2 Rh"}, "after": {"eV_against_the_top_on_the_structures_mesh": -0.28, "parting_Rh1–C16_Å": 3.14, "bonded": "Rh to 3 Rh; C to 1 Rh (×2); C to 3 Rh"}}, "at_the_top": {"bonds_to_the_slab_Å": {"Rh1–Rh(s)": [2.54, 2.63, 2.69], "C8–Rh(s)": [2.28], "C16–Rh(s)": [1.99, 2.25], "C18–Rh(s)": [1.96]}, "own_bonds_Å": {"C2–C6": 1.5, "Rh1–O7": 2.11, "C6–O7": 1.27, "C6–C8": 1.45, "C8–C10": 1.46, "C10–C11": 1.5, "Rh1–O15": 2.12, "C10–O15": 1.26, "Rh1–C16": 2.24, "C16–O17": 1.2, "Rh1–C18": 2.0, "C18–O19": 1.18}, "bader_charge_e": -0.48, "bader_charges_e": {"Rh1": 0.59, "C2": 0.0, "C6": 0.78, "O7": -1.09, "C8": -0.13, "C10": 0.81, "C11": -0.01, "O15": -1.08, "C16": 0.71, "O17": -1.08, "C18": 0.82, "O19": -1.1}, "work_function_eV": {"the_layer_alone": 4.63, "with_it": 4.32}, "wavenumbers_cm-1": "201i 56 64 77 92 106 112 117 138 145 154 161 173 200 215 225 232 249 268 309 369 390 402 429 449 483 496 562 602 656 817 898 917 975 984 1004 1010 1154 1202 1324 1336 1354 1391 1402 1413 1427 1447 1497 1695 1779 2914 2926 2980 3001 3013 3024 3053", "to_the_nearest_spectators_Å": ["H9–O(l) 2.31", "H14–O(l) 2.34"], "structure_Å": "Rh1 0.00 0.00 1.93; C2 -3.93 -1.61 3.01; H3 -4.02 -1.49 4.11; H4 -4.90 -1.37 2.55; H5 -3.66 -2.66 2.80; C6 -2.86 -0.68 2.51; O7 -1.67 -1.14 2.53; C8 -3.23 0.69 2.22; H9 -4.27 0.93 2.45; C10 -2.31 1.73 2.69; C11 -2.89 3.03 3.17; H12 -2.98 2.98 4.27; H13 -3.89 3.20 2.74; H14 -2.21 3.86 2.93; O15 -1.06 1.57 2.87; C16 1.42 -1.69 1.53; O17 1.76 -2.15 2.58; C18 1.59 1.21 1.91; O19 2.11 1.83 2.78; Rh(s) 0.31 -1.64 -0.12; Rh(s) -1.03 0.76 -0.27; Rh(s) 1.68 0.83 -0.01; Rh(s) -3.64 0.71 -0.02; Rh(s) 2.99 -1.58 -0.08; O(l) -5.98 2.22 1.56; O(l) -0.77 5.42 1.95"}}, "run_times": ["a search for a fragment's layers with the learned potential PET-MAD (226 atoms): 5,466 s on 16 vCPUs (AMD EPYC).", "anneals by molecular dynamics, and relaxations with a learned potential, and not DFT (128 atoms): 128 s on one shared H100.", "relaxations with a learned potential, and not DFT (128 atoms): 2 s on one shared H100.", "rev-vdW-DF2 relaxation of a slab in our DFT code, 4 runs (128 atoms): 183 to 239 s each on 16 vCPUs (AMD EPYC).", "rev-vdW-DF2 single point on a slab in our DFT code, with a search for lower electronic states, 4 runs (128 to 147 atoms): 55 to 999 s each on 16 vCPUs (AMD EPYC).", "a search for a fragment's poses with the learned potential PET-MAD (119 atoms): 940 s on 16 vCPUs (AMD EPYC).", "a search for a step's saddles with the learned potential PET-MAD, 2 runs (119 to 147 atoms): 701 to 1,465 s each on 16 vCPUs (AMD EPYC, Intel Xeon).", "a search for a fragment's poses among spectators with the learned potential PET-MAD (147 atoms): 1,962 s on 16 vCPUs (Intel Xeon).", "rev-vdW-DF2 search for a saddle and its ends in our DFT code, with the learned potential PET-MAD choosing the steps (147 atoms): 2,712 s on 16 vCPUs (AMD EPYC).", "r²SCAN+rVV10 single point on a slab in our DFT code, with a search for lower electronic states, 2 runs (128 to 147 atoms): 434 to 596 s each on 16 vCPUs (AMD EPYC).", "optB88-vdW single point on a slab in our DFT code, with a search for lower electronic states, 2 runs (128 to 147 atoms): 114 to 117 s each on 16 vCPUs (AMD EPYC).", "RPBE single point on a slab in our DFT code, with a search for lower electronic states, 2 runs (128 to 147 atoms): 96 to 111 s each on 16 vCPUs (AMD EPYC).", "rev-vdW-DF2 force constants of an adsorbate by finite differences in our DFT code, 4 runs (147 atoms): 1,129 to 2,417 s each on 16 vCPUs (AMD EPYC, Intel Xeon)."]}